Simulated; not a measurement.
{"formula": "Sr2ZnGeN", "space_group": "P2_1/m", "property": "a calculation that gave no result", "of": {"calculation": "magnetocrystalline anisotropy", "settings": {"functional": "r2SCAN", "self-consistent": false}}, "method": {"name": "magnetocrystalline anisotropy, for the crystal as relaxed in r²SCAN", "program": "dft"}, "caution": "The crystal's structure or ground state is in some doubt; see the notes after the results.", "structure": {"cell": {"a": 7.159, "b": 3.818, "c": 9, "beta": 108.99}, "sites": [["Sr", "2e", 0.1841, 0.25, 0.3726], ["Sr", "2e", 0.1972, 0.25, 0.9689], ["Zn", "2e", 0.5437, 0.25, 0.7543], ["Ge", "2e", 0.6918, 0.25, 0.3018], ["N", "2e", 0.8249, 0.25, 0.8303]], "relaxed_in": "r²SCAN", "starting_structure": "a calculated one from the Alexandria database"}, "ground_state": {"method": "r²SCAN", "program": "dft", "energy_above_hull_meV_per_atom": 53, "magnetic_order": "ferromagnetic", "kind_of_order_is_decided_in_this_method": false}, "notes_on_the_results": {"notes": ["The anisotropy is not settled, since the spins' response to spin–orbit coupling could not be solved.", "The remaining notes are on the crystal's structure and ground state.", "The magnetic order is undecided, since a rougher run with opposed spins, which are slight within the atomic spheres, ended near or below parallel spins and wasn't followed up. DFT often gives a metal weak moments that the real one lacks, so this one's may not be real."]}, "run_times": {"this_calculation": ["r²SCAN single point with force-theorem magnetic anisotropy, stopped by an error (10 atoms, 180 k-points, spin-polarised): 44 s on 16 vCPUs (AMD EPYC)."]}}